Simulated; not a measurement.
{"conductor": "Nb (bcc)", "space_group": "Im-3m (229)", "shape": "a free-standing (110) film", "atoms_in_the_bare_cut's_repeat": "Nb6", "nominal_thickness_nm_at_r²SCAN's_lattice": 1.41, "series": ["The (110) films of Nb (bcc)"], "about": "The ballistic conductance counts the channels that are open along the current, with the atoms at rest. It's the most that this perfect periodic structure could pass, with ideal contacts, and isn't a resistivity: a real line conducts far less once it's longer than a mean free path, and roughness can scatter its surface's states most.", "method": "Plane-wave PAW DFT in VASP, in r²SCAN, PBEsol, RPBE and PBEsol+SOC, at 450 eV, with the datasets Nb_pv, about 15 Å of vacuum and no dipole correction. The structure is r²SCAN's, and in PBEsol and RPBE it's scaled evenly to that method's own bulk volume, without being relaxed again. PBEsol+SOC adds spin–orbit coupling to PBEsol's converged potential, without further self-consistency. The self-consistent run, which gives the work function, has a Gaussian smearing of 0.06 eV, and k-points that span 60 Å or more. In its fixed potential we took the bands and their slopes at 2416 k-points in r²SCAN, on a mesh that is 3 times as fine near the Fermi level. Our own script then continued each level linearly across its cell of that mesh, found the chemical potential at 300 K, and averaged the number of open channels over the electrons' energies. The bulk's values are calculated likewise, along the same direction. The nominal thickness is that of a layer that holds the conductor's atoms at the bulk's mean volume for an atom. The excess energy is at 0 K, over as much of the bulk crystal as its atoms make. 1 fΩ m² is 10⁻¹⁵ Ω m², and one quantum is 77.5 µS.", "structure_found_by": "It's a flat cut through the crystal. It keeps r²SCAN's bulk lattice along its plane, in the shortest repeat. PBEsol relaxed all its atoms, both as cut and from a shaken start with no symmetry. The shaken one ended no lower, to within 4 meV, so r²SCAN then relaxed the other. Longer repeats and other packings weren't searched, so it needn't be the lowest form, and a real film might reconstruct or break up. r²SCAN's relaxation has 0.1 eV of smearing, and k-points that span 40 Å or more. With those it also tried a start with parallel moments and one with mixed signs. No moment of 0.1 μB stayed that lowers the cell by 3 meV, so the final runs start with no spin.", "tests": "Our sums gave free electrons' exact conductance within 1% in one, two and three dimensions, but they can miscount at a node or a small gap, usually upwards, unless the mesh there is very fine. Several metals' bulk conductances are within about 1% of those that a second code, our DFT code, gave by another method, and CoSi's and CuAl2's within 3%. A finer mesh moved most tested bulks' by at most about 1%. In seven films, of Cu, Ru, Mo, NiAl, MoP, CoSi and NbAs, a cutoff of 600 eV, 5 Å more vacuum, denser k-points or a finer mesh for the bands moved r²SCAN's conductance by at most 1.1%, its excess energy by 0.4% and its work function by 0.03 eV (0.7%). ", "lab_check": "The conductance hasn't been checked against measurements. The work functions missed our check, on 24 clean faces of ten elements, in films of 1.5 nm or more, against Derry, Kern and Worth's recommended values (as arXiv:1902.07811 quotes them). On average r²SCAN's were 0.28 eV (5.9%) off, PBEsol's 0.20 eV (4.2%) and RPBE's 0.41 eV (8.7%), mostly too low, where our mark was 5%. Their changes between faces were 38 to 43% off, against a mark of 35%, though about 89% had the right sign.", "results": {"r²SCAN": {"ballistic_conductance_along": {"[1-1-1]": {"in_quanta_of_2e2_over_h_per_nm_of_width": 24.7, "per_area_of_the_cross_section_per_fOhm_m2": 1.36, "the_bulk's_per_fOhm_m2": 1.85, "over_the_bulk's": 0.736, "quanta_with_the_chemical_potential_shifted_by_eV": {"-0.2": 27.7, "-0.1": 25.5, "+0.1": 24.3, "+0.2": 23.0}, "conductivity_over_the_bulk's_if_all_states_had_one_lifetime": 0.605}, "[001]": {"in_quanta_of_2e2_over_h_per_nm_of_width": 29.6, "per_area_of_the_cross_section_per_fOhm_m2": 1.63, "the_bulk's_per_fOhm_m2": 1.91, "over_the_bulk's": 0.852, "quanta_with_the_chemical_potential_shifted_by_eV": {"-0.2": 33.4, "-0.1": 31.2, "+0.1": 29.1, "+0.2": 27.1}, "conductivity_over_the_bulk's_if_all_states_had_one_lifetime": 0.792}}, "density_of_states_at_the_chemical_potential_per_eV_and_atom_of_the_conductor": 1.27, "the_bulk's_density_of_states": 1.43, "work_function_eV": 4.57, "excess_energy_eV_per_atom": 0.356, "excess_energy_per_nominal_surface_J_m2": 2.2}, "PBEsol": {"lengths_scaled_by": 0.9894, "ballistic_conductance_along": {"[1-1-1]": {"in_quanta_of_2e2_over_h_per_nm_of_width": 25.4, "per_area_of_the_cross_section_per_fOhm_m2": 1.41, "the_bulk's_per_fOhm_m2": 1.92, "over_the_bulk's": 0.737, "quanta_with_the_chemical_potential_shifted_by_eV": {"-0.2": 28.4, "-0.1": 26.8, "+0.1": 24.0, "+0.2": 23.1}, "conductivity_over_the_bulk's_if_all_states_had_one_lifetime": 0.596}, "[001]": {"in_quanta_of_2e2_over_h_per_nm_of_width": 30.5, "per_area_of_the_cross_section_per_fOhm_m2": 1.7, "the_bulk's_per_fOhm_m2": 1.98, "over_the_bulk's": 0.859, "quanta_with_the_chemical_potential_shifted_by_eV": {"-0.2": 34.4, "-0.1": 32.7, "+0.1": 28.7, "+0.2": 26.1}, "conductivity_over_the_bulk's_if_all_states_had_one_lifetime": 0.778}}, "density_of_states_at_the_chemical_potential_per_eV_and_atom_of_the_conductor": 1.37, "the_bulk's_density_of_states": 1.44, "work_function_eV": 4.62, "excess_energy_eV_per_atom": 0.365, "excess_energy_per_nominal_surface_J_m2": 2.3}, "RPBE": {"lengths_scaled_by": 1.0061, "ballistic_conductance_along": {"[1-1-1]": {"in_quanta_of_2e2_over_h_per_nm_of_width": 24.6, "per_area_of_the_cross_section_per_fOhm_m2": 1.35, "the_bulk's_per_fOhm_m2": 1.84, "over_the_bulk's": 0.733, "quanta_with_the_chemical_potential_shifted_by_eV": {"-0.2": 27.7, "-0.1": 25.7, "+0.1": 23.9, "+0.2": 22.7}, "conductivity_over_the_bulk's_if_all_states_had_one_lifetime": 0.6}, "[001]": {"in_quanta_of_2e2_over_h_per_nm_of_width": 29.4, "per_area_of_the_cross_section_per_fOhm_m2": 1.61, "the_bulk's_per_fOhm_m2": 1.89, "over_the_bulk's": 0.849, "quanta_with_the_chemical_potential_shifted_by_eV": {"-0.2": 33.3, "-0.1": 31.5, "+0.1": 28.6, "+0.2": 26.0}, "conductivity_over_the_bulk's_if_all_states_had_one_lifetime": 0.781}}, "density_of_states_at_the_chemical_potential_per_eV_and_atom_of_the_conductor": 1.39, "the_bulk's_density_of_states": 1.55, "work_function_eV": 4.37, "excess_energy_eV_per_atom": 0.316, "excess_energy_per_nominal_surface_J_m2": 1.92}, "PBEsol+SOC": {"lengths_scaled_by": 0.9894, "ballistic_conductance_along": {"[1-1-1]": {"in_quanta_of_2e2_over_h_per_nm_of_width": 25.2, "per_area_of_the_cross_section_per_fOhm_m2": 1.4, "the_bulk's_per_fOhm_m2": 1.92, "over_the_bulk's": 0.73, "quanta_with_the_chemical_potential_shifted_by_eV": {"-0.2": 28.1, "-0.1": 26.6, "+0.1": 23.5, "+0.2": 22.7}, "conductivity_over_the_bulk's_if_all_states_had_one_lifetime": 0.584}, "[001]": {"in_quanta_of_2e2_over_h_per_nm_of_width": 30.4, "per_area_of_the_cross_section_per_fOhm_m2": 1.69, "the_bulk's_per_fOhm_m2": 1.97, "over_the_bulk's": 0.857, "quanta_with_the_chemical_potential_shifted_by_eV": {"-0.2": 34.2, "-0.1": 32.7, "+0.1": 28.4, "+0.2": 25.8}, "conductivity_over_the_bulk's_if_all_states_had_one_lifetime": 0.771}}, "density_of_states_at_the_chemical_potential_per_eV_and_atom_of_the_conductor": 1.38, "the_bulk's_density_of_states": 1.45}}, "agreement_on_the_conductance_per_area": {"[1-1-1]": {"range_across_methods_as_percent_of_their_mean": 5, "it_is": "below the bulk's in every method"}, "[001]": {"range_across_methods_as_percent_of_their_mean": 5, "it_is": "below the bulk's in every method"}}, "inside_the_film": {"about": "In r²SCAN. The shares of the conductance along [1-1-1] weigh each state by its projections on the atoms' spheres, which favour d orbitals.", "layers": 6, "spacings_of_the_top_layers_in_the_bulk_and_here_A": [[2.348, 2.245], [2.347, 2.352], [2.348, 2.334]], "percent_of_the_conductance_by_layer_from_the_top": [["Nb", 18.3], ["Nb", 13.9], ["Nb", 17.9], ["Nb", 17.9], ["Nb", 13.9], ["Nb", 18.3]]}, "structure_in_r²SCAN": {"repeat_A": [[2.8751, 0.0, 0.0], [-0.9584, 2.7107, 0.0]], "currents'_directions": {"[1-1-1]": [1.0, 0.0, 0.0], "[001]": [0.577, 0.816, 0.0]}, "atoms_A": [["Nb", 0.958, 1.355, 7.586], ["Nb", 0.0, 0.0, 9.831], ["Nb", 0.958, 1.355, 12.183], ["Nb", 0.0, 0.0, 14.517], ["Nb", 0.958, 1.355, 16.869], ["Nb", 0.0, 0.0, 19.114]]}, "run_times": ["r²SCAN relaxation of a bulk crystal, in VASP, 2 runs (1 atoms): 17 to 34 s each on 16 vCPUs (AMD EPYC).", "r²SCAN bands of a bulk crystal, in VASP (1 atoms): 292 s on 16 vCPUs (Intel Xeon).", "PBEsol relaxation of a bulk crystal, in VASP, 2 runs (1 atoms): 4 to 11 s each on 16 vCPUs (AMD EPYC).", "PBEsol bands of a bulk crystal, in VASP (1 atoms): 96 s on 16 vCPUs (AMD EPYC).", "RPBE relaxation of a bulk crystal, in VASP, 2 runs (1 atoms): 6 to 15 s each on 16 vCPUs (AMD EPYC, Intel Xeon).", "RPBE bands of a bulk crystal, in VASP (1 atoms): 129 s on 16 vCPUs (AMD EPYC).", "PBEsol bands with spin–orbit coupling of a bulk crystal, in VASP (1 atoms): 426 s on 16 vCPUs (AMD EPYC).", "PBEsol relaxation of a film, in VASP, 2 runs (6 atoms): 202 to 441 s each on 16 vCPUs (AMD EPYC).", "r²SCAN relaxation of a film, in VASP (6 atoms): 465 s on 16 vCPUs (Intel Xeon).", "r²SCAN single point of a film, in VASP, 2 runs (6 atoms): 910 to 1,308 s each on 16 vCPUs (AMD EPYC, Intel Xeon).", "r²SCAN bands of a film, in VASP (6 atoms): 5,079 s on 16 vCPUs (AMD EPYC).", "r²SCAN single point of a bulk crystal, in VASP (1 atoms): 78 s on 16 vCPUs (AMD EPYC).", "PBEsol bands of a film, in VASP (6 atoms): 2,326 s on 16 vCPUs (Intel Xeon).", "PBEsol single point of a bulk crystal, in VASP (1 atoms): 40 s on 16 vCPUs (Intel Xeon).", "RPBE bands of a film, in VASP (6 atoms): 2,173 s on 16 vCPUs (Intel Xeon).", "RPBE single point of a bulk crystal, in VASP (1 atoms): 26 s on 16 vCPUs (AMD EPYC).", "PBEsol bands with spin–orbit coupling of a film, in VASP (6 atoms): 10,939 s on 16 vCPUs (Intel Xeon)."]}